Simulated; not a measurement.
{"formula": "HfF4", "space_group": "P4_2/m", "property": "band gap under pressure", "method": {"name": "r²SCAN, from cells of slightly less and more volume with the shape and atoms relaxed, at 0 K", "program": "dft", "known_error": "In our tests of r²SCAN on nine mostly stiff crystals without moments, the gap's dE/d ln V was on average 1.0 eV from the measured one and its dE/dP 7 meV per GPa, though a soft crystal's error per GPa can be many times that."}, "notes": ["The slopes leave out spin–orbit coupling, which can change them.", "The remaining notes are on the crystal's structure and ground state.", "The gap of a halide in r²SCAN is typically 25 to 35% too narrow, by our tests."], "values": {"gap_slope_with_pressure_meV_per_GPa": 16.4, "gap_slope_with_log_volume_eV": -1.87, "least_direct_gap_slope_with_log_volume_eV": -1.89, "hydrostatic_bulk_modulus_GPa": 114}, "structure": {"cell": {"a": 7.867, "c": 7.681}, "sites": [["Hf", "8k", 0.1805, 0.3174, 0.2302], ["F", "4i", 0, 0.5, 0.2986], ["F", "4j", 0.1645, 0.4615, 0], ["F", "4j", 0.2084, 0.1717, 0], ["F", "4j", 0.3182, 0.8049, 0], ["F", "8k", 0.0597, 0.7885, 0.193], ["F", "8k", 0.2967, 0.5629, 0.2873]], "relaxed_in": "r²SCAN", "starting_structure": "a calculated one from the Materials Cloud three-dimensional crystals database, as copied in the data set Massive Atomic Diversity"}, "ground_state": {"method": "r²SCAN", "program": "dft", "energy_above_hull_meV_per_atom": 0, "band_gap_eV": 6.62, "band_gap_with_spin_orbit_eV": 6.6, "magnetic_order": "none"}, "notes_on_the_results": {"notes": ["With 2% less and more volume (steps of 0.02 in ln V), and the shape and atoms relaxed, the pressure changes by +2.35 and −2.20 GPa, which is a bulk modulus of 114 GPa. Each 1% of volume changes a by 0.35% and c by 0.31%.", "The r²SCAN gap changes by +39 meV when squeezed and by −36 meV when stretched, so dE/d ln V is −1.87 eV and dE/dP is 16.4 meV per GPa.", "The least direct gap changes by +40 meV when squeezed and by −36 meV when stretched, so its dE/d ln V is −1.89 eV and its dE/dP is 16.6 meV per GPa."]}, "run_times": {"this_property": ["r²SCAN relaxation in a fixed cell, 5 runs (40 atoms, 96 k-points): from 21 s (1 step) to 62 s (5 steps) on 16 vCPUs (AMD EPYC), summing to 3.2 min.", "r²SCAN single point with band energies, 3 runs (40 atoms, 3×3×3 k-mesh): from 15 s (bands at 22 k-points) to 16 s (bands at 29 k-points) on 16 vCPUs (AMD EPYC), summing to 47 s.", "Together these used 64 vCPU-minutes."]}}